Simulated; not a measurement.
{"formula": "CrRh12Ir3", "space_group": "P4/mmm", "property": "relaxed structure and formation energy", "method": {"name": "r²SCAN", "program": "dft", "known_error": "On magnetic metals in our tests, it missed measured formation enthalpies by 0.08 eV per atom and volumes by 2% on average. Its competing phases and elements may have used any of our builds. Put on one zero, their energies agreed within 0.13 meV per atom in nine of ten, but about one magnetic run in fifty ended in another state."}, "notes": ["A learned potential took the relaxation's first steps, and DFT finished it. No distortion of lower symmetry was looked for, except any that an order of spins or orbitals brings, so the crystal may be unstable against one.", "The values with spin–orbit coupling rest on a further run, with no atom moved and the spins started along c. All the others leave it out.", "The hull is built from a list of measured and predicted phases of these elements, in the same method. Most of those were relaxed by a learned potential and then loosely by DFT, which in a few left the potential's cell as it was.", "In our tests the cohesive energies of 22 transition metals missed by 0.4 eV per atom on average, and a compound carries its elements' errors in proportion.", "The states at the Fermi level are averaged over about 0.1 eV.", "A label such as Rh1 counts that element's sites, in the structure's order.", "The formation energy is relative to antiferromagnetic bcc Cr, fcc Rh and fcc Ir.", "Our list of phases has no other structure of this formula, so none was compared.", "r²SCAN puts the magnetic metals Cr, Fe and Co too low in energy beside many of their compounds, so one that has been made can seem unstable, most of all where that element is among its competing phases. In our tests, the formation energies of CoSb, Co₂P, Zr₂Co, HfCo₂, FeGe, FeSi and Cr₃Si lay about 0.1 to 0.2 eV per atom above measured ones, but those of Pt's alloys with Cr or Fe (CrPt₃, FePt, FePt₃ and Fe₃Pt) lay about as far below.", "r²SCAN can give a metal moments that are too large, or that the real one lacks, and can choose the wrong order."], "caution": "Some of these results are doubtful; see the notes after them.", "values": {"formation_energy_eV_per_atom": -0.041, "energy_above_hull_meV_per_atom": 21, "cohesive_energy_eV_per_atom": 5.67, "band_gap_eV": 0.0, "states_at_fermi_level_per_eV_per_atom": 1.05, "unenhanced_sommerfeld_coefficient_mJ_per_K2_per_mol_of_atoms": 2.48, "density_g_per_cm3": 14.05, "volume_Å3_per_atom": 13.77, "magnetic_order": "ferromagnetic", "kind_of_order_is_decided_in_this_method": false, "net_moment_μB_per_formula_unit": 1.69, "formation_energy_with_spin_orbit_eV_per_atom": -0.049, "band_gap_with_spin_orbit_eV": 0.0, "states_at_fermi_level_with_spin_orbit_per_eV_per_atom": 1.05, "dimensions_of_bonding": 3, "is_polar": false, "nearest_neighbours_Å": {"Cr–Rh": 2.68, "Rh–Ir": 2.68, "Rh–Rh": 2.68}, "neighbours": {"Cr": "12 Rh (8 at 2.68 and 4 at 2.69 Å) [cuboctahedron]", "Rh1": "8 Rh at 2.68 Å and 4 Cr at 2.69 Å [cuboctahedron]", "Rh2, Rh3 and Rh5": "4 Ir at 2.68 to 2.70 Å and 8 Rh at 2.69 to 2.70 Å [cuboctahedron]", "Rh4": "2 Cr at 2.68 Å, 8 Rh (2 at 2.68 and 6 at 2.69 Å) and 2 Ir at 2.70 Å [cuboctahedron]", "Ir1 and Ir2": "12 Rh at 2.68 to 2.70 Å [cuboctahedron]"}, "shortest_distances_of_other_pairs_Å": {"Cr–Cr": 3.8, "Ir–Ir": 3.8, "Cr–Ir": 3.81}, "lowest_mixture_of_other_formulas": [{"formula": "Rh", "share_of_atoms": 0.75}, {"formula": "CrIr3", "space_group": "Pm-3m", "share_of_atoms": 0.25, "formation_energy_eV_per_atom": -0.249, "structure_is_from": "the Materials Project"}], "energy_above_that_mixture_meV_per_atom": 21}, "structure": {"cell": {"a": 3.803, "c": 15.234}, "sites": [["Cr", "1a", 0, 0, 0], ["Rh", "1c", 0.5, 0.5, 0], ["Rh", "1d", 0.5, 0.5, 0.5], ["Rh", "2h", 0.5, 0.5, 0.2492], ["Rh", "4i", 0, 0.5, 0.1242], ["Rh", "4i", 0, 0.5, 0.3745], ["Ir", "1b", 0, 0, 0.5], ["Ir", "2g", 0, 0, 0.2501]], "relaxed_in": "r²SCAN", "before_relaxation": {"source": "a calculated one from the Alexandria database", "space_group": "P4/mmm", "cell": {"a": 3.839, "c": 15.337}, "sites": [["Cr", "1a", 0, 0, 0], ["Rh", "1c", 0.5, 0.5, 0], ["Rh", "1d", 0.5, 0.5, 0.5], ["Rh", "2h", 0.5, 0.5, 0.2482], ["Rh", "4i", 0, 0.5, 0.1225], ["Rh", "4i", 0, 0.5, 0.3741], ["Ir", "1b", 0, 0, 0.5], ["Ir", "2g", 0, 0, 0.25]]}}, "notes_on_the_results": {"notes": ["The magnetic order is undecided, since the lowest states are too close to rank with confidence."]}, "run_times": {"relaxation_and_ground_state": ["The learned potential PET-OMat, first guess at the structure, which DFT may not use (16 atoms): 6 s on 4 vCPUs (Intel Xeon).", "r²SCAN single point, 4 runs (16 atoms): from 12 s (36 k-points, spin-polarised) to 31 s (200 k-points, spin-polarised, light settings) on 4 vCPUs (Intel Xeon), summing to 83 s.", "r²SCAN single point, 11 runs (spin-polarised): from 6 s (16 atoms, 243 k-points, light settings) to 66 s (64 atoms, 49 k-points, light settings) on 16 vCPUs, summing to 5.7 min.", "r²SCAN relaxation, 4 runs (spin-polarised): from 31 s (16 atoms, 196 k-points, 5 steps) to 3.2 min (32 atoms, 648 k-points, 3 steps) on 16 vCPUs (Intel Xeon), summing to 5.8 min.", "r²SCAN single point with band energies (16 atoms, 1,296 k-points, bands at 111 k-points, spin-polarised): 63 s on 16 vCPUs (Intel Xeon).", "r²SCAN single point with density of states (16 atoms, 98 k-points, 784-point k-mesh for the density of states, spin-polarised): 22 s on 16 vCPUs (Intel Xeon).", "r²SCAN+SOC single point with density of states (16 atoms, 98 k-points, 784-point k-mesh for the density of states): 81 s on 16 vCPUs (Intel Xeon).", "Together these used 3.9 vCPU-hours."]}}